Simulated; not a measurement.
{"formula": "K5ClF4", "space_group": "R-3m", "property": "spin–orbit splittings at the band edges", "method": {"name": "r²SCAN with spin–orbit coupling", "program": "dft", "known_error": "In our tests on 11 semiconductors with no atom heavier than tellurium, r²SCAN's split-off energies were typically 5% under the measured ones (in Carrier and Wei, arXiv:cond-mat/0403409), while its gaps are usually too narrow, and its spin splittings have had only one test against measurement (Sakano et al., arXiv:1205.3005)."}, "notes": ["The bands, and so the gap, were made self-consistent with spin–orbit coupling, with no atom moved.", "The crystal has an inversion, which with time reversal keeps every level twofold, so no band's spins are split.", "The remaining notes are on the crystal's structure and ground state.", "The gap of a halide in r²SCAN is typically 25 to 35% too narrow, by our tests."], "structure": {"cell": {"a": 3.892, "c": 47.742}, "sites": [["K", "3a", 0, 0, 0], ["K", "6c", 0, 0, 0.2093], ["K", "6c", 0, 0, 0.3952], ["Cl", "3b", 0, 0, 0.5], ["F", "6c", 0, 0, 0.0929], ["F", "6c", 0, 0, 0.3024]], "relaxed_in": "r²SCAN", "starting_structure": "a calculated one from the Alexandria database"}, "values": {"r²SCAN_gap_without_the_coupling_eV": 5.22, "r²SCAN_gap_with_the_coupling_eV": 5.18, "valence_top_at": "Γ", "conduction_bottom_at": "Γ", "valence_spin_splitting_meV": 0, "valence_spin_splitting_coefficient_α_eV_Å": 0, "conduction_spin_splitting_meV": 0, "conduction_spin_splitting_coefficient_α_eV_Å": 0}, "ground_state": {"method": "r²SCAN", "program": "dft", "energy_above_hull_meV_per_atom": 27, "magnetic_order": "none"}, "notes_on_the_results": {"notes": ["Without the coupling, neither edge is a threefold level that lies clear of the other bands, so no split-off energy is given."]}, "run_times": {"this_property": ["r²SCAN+SOC single point with band energies (10 atoms, 49 k-points, with a search for the band edges over many further k-points): 11 s on 16 vCPUs (Intel Xeon)."]}}